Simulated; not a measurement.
{"film": "amorphous InGaZnO₄", "defect": "an added water molecule", "series": "Water molecules in amorphous InGaZnO₄, from site to site", "method": "Plane-wave PAW DFT in our DFT code, at the one k-point (¼, ¼, ¼) and at the film's own fixed lattice. r²SCAN found the structures, with the middle of a smooth cutoff at 330 eV in the searches and then at 540 eV. HSE06, DD-PBE0 and HISS are single points at those structures, at 510 eV. DD-PBE0 has 1/ε∞ = 0.276 of exact exchange, by the film's calculated ε∞, and HISS is a double range-separated hybrid. An even number of electrons was relaxed without spin, and then tested for a lower magnetic state in r²SCAN, but not in the hybrids. \"HSE06, relaxed\" is no single point, but has each structure converged again in HSE06. At each charge DFT relaxed starting structures about the site. Where a first round of those gave a form of the wanted sort, with an even number of electrons, a learned potential proposed more. The lowest form of that sort was taken, which needn't be the lowest in the cell. Where hops were searched, it then settled, step by step, into any lower minimum that it reaches with its charge kept, either over less than 0.2 eV or, if that minimum is no hop away, by a way no higher than its lowest hop. The film wasn't annealed about it. Only the neutral molecule was searched, whole or split into two hydroxyls. For those, each H in turn was also tried on every O within 6 Å of the chosen one, so they needn't be neighbours. The first starts lay within about 3.5 Å of the chosen O, and were followed wherever they relaxed to. No dispersion correction was added, which would lower a molecule's energy in the film. Its turning and rattling are treated as harmonic vibrations, which is crude in a wide void. A formation energy counts from the free molecule at rest. The edges are from a 2×2×2 mesh through Γ. Electrons that spread over more than a quarter of the atoms are the band's, and give no value. Atoms' charges and spins, lengths and harmonic wavenumbers are r²SCAN's, the last with all but the defect's own atoms held. A free energy adds the ideal gases, those atoms' modes and an O₂'s spin states, less the chosen O's three modes for each O of the film that those atoms include or replace, and no other change in the film's vibrations or edges. To see whether the glass itself had relaxed, each of r²SCAN's forms was undone and relaxed, which can miss a gain. A form one hop away wasn't, and may include one. It's the end of a hop that was recorded, and others may end lower. In, Ga and Zn count as bonded to O, F or N within 2.65, 2.35 and 2.5 Å, and to Cl within 0.35 more. Two anions are bonded within 2.1 Å, or 2.3 with Cl. A metal's count of O leaves out an added O₂. Its bond to O is broken or made if it passes that length by 0.15 Å on both sides. Coordinates are in Å from the middle of the defect's anions, or from the O that has most of a lone hole, as are a form's distances to the chosen site and to other forms. The film's change leaves out any atom that is added or taken out, with its bonds.", "film's_making": "The film is modelled by 8 cubic, periodic and stoichiometric cells of 168 atoms, with no surface and no hydrogen of their own. A learned potential cooled each from a melt, at 10 K/ps from 1,900 to 700 K, at no pressure. r²SCAN relaxed the cells to zero pressure, though a cube keeps a shear stress of about 1 GPa, and aged them: it put a vacancy (neutral, and +2) or a proton at each O, or a hydride beside each metal atom, relaxed, undid that and relaxed again, and kept any form that was over 0.04 eV lower with no O–O or metal–metal bond. A wider search can still find lower ones. A sputtered or ALD film isn't made so, and its structure may differ.", "known_errors": "At 30 sites of ten such defects in three compositions, r²SCAN's search was repeated with up to twice the starts and other random shakes. Of their 55 forms, 51 kept their energy within 0.05 eV. The other four differed by 0.3 to 0.5 eV (20 to 35% of r²SCAN's mean gap), two each way, so a search can miss a lower form. In cells four times as large, relaxed again in r²SCAN at the lower cutoff and with no new search, 55 formation energies moved by 0.13 eV, and 39 levels by 0.12 (root mean squares; both about 9% of that gap). Those of charged added O, of two holes and of two trapped electrons moved by up to 0.5. At the same structures, 16 r²SCAN levels differed in VASP by 0.04 eV, and 47 formation energies by 0.08 (root mean squares; 3 and 6% of that gap).", "lab_check": "No energy or level of this defect in an amorphous film was compared with a measurement, so those and their trends with composition are unchecked. In crystals, the enthalpies of making Zn(OH)₂, GaOOH and In(OH)₃ from their metals' oxides and water vapour were compared with measured ones, at 298 K and with r²SCAN's harmonic modes. HSE06's were 20% off (0.14 eV for each H₂O; a root mean square), within our bar of 0.2 eV, DD-PBE0's 19%, HISS's 18% and r²SCAN's 6%. HSE06's changes between metals were off by 97% of the measured changes (0.2 eV), which misses our bar of 50%, mostly as it binds GaOOH's water too weakly. The other hybrids' were about as far off, and r²SCAN's by 25%.", "cell": {"atoms": "In24 Ga24 Zn24 O96", "side_Å": 12.93, "film's_density_g/cm³": 5.84}, "site": "cell 1, site 133, an O that was chosen beside its cell's widest void", "cell's_gap_eV": {"r²SCAN": 1.29, "HSE06": 2.4, "DD-PBE0": 3.35, "HISS": 3.29, "HSE06, relaxed": 2.44}, "charges": [{"charge": "0", "starting_structures": "174", "it_is": "two hydroxyls", "its_anions": [{"atom": "O", "its_metals_(and_how_many_O_each_has)": "Zn at 2.01 Å (4 O), Zn at 2.06 Å (5 O), In at 2.20 Å (5 O)", "Bader_charge_e": -1.29}, {"atom": "O", "its_metals_(and_how_many_O_each_has)": "Ga at 2.02 Å (5 O), In at 2.12 Å (5 O)", "Bader_charge_e": -1.25}], "hydrogen": [{"nearest_O_Å": 0.963, "next_O_Å": 2.43, "between_those_O_Å": 2.65, "nearest_O's_metals": "Ga at 2.02 Å (5 O), In at 2.12 Å (5 O)", "other_H_Å": 4.351, "Bader_charge_e": 0.57}, {"nearest_O_Å": 1.003, "next_O_Å": 1.67, "between_those_O_Å": 2.66, "nearest_O's_metals": "Zn at 2.01 Å (4 O), Zn at 2.06 Å (5 O), In at 2.20 Å (5 O)", "other_H_Å": 4.351, "Bader_charge_e": 0.63}], "from_the_chosen_site_Å": 3.08, "film's_change": {"furthest_move": "In by 0.72 Å", "move_over_0.5_Å": "1 In, 2 O and 1 Zn", "bonds_broken": "2 In–O and 1 Zn–O", "bonds_made": "2 In–O and 1 Zn–O"}, "its_own_atoms'_wavenumbers_cm⁻¹": [3806, 2957, 1134, 1081, 931, 493, 415, 410, 393, 343, 322, 175], "formation_energy_eV": {"r²SCAN": -1.14, "HSE06": -0.81, "DD-PBE0": -0.82, "HISS": -0.85, "HSE06, relaxed": -0.83}, "to_add_for_a_free_energy_eV": {"against": "0.01 bar of H₂O", "100 °C": 0.83}, "lowest_form_of_the_other_sort": {"it_is": "a whole molecule", "its_anions": [{"atom": "O", "its_metals_(and_how_many_O_each_has)": "In at 2.35 Å (6 O)", "Bader_charge_e": -1.25}], "hydrogen": [{"nearest_O_Å": 0.981, "next_O_Å": 1.84, "between_those_O_Å": 2.74, "nearest_O's_metals": "In at 2.35 Å (6 O)", "other_H_Å": 1.57, "Bader_charge_e": 0.62}, {"nearest_O_Å": 0.987, "next_O_Å": 1.79, "between_those_O_Å": 2.78, "nearest_O's_metals": "In at 2.35 Å (6 O)", "other_H_Å": 1.57, "Bader_charge_e": 0.63}], "from_the_chosen_site_Å": 3.81, "film's_change": {"furthest_move": "O by 0.26 Å"}, "its_own_atoms'_wavenumbers_cm⁻¹": [3436, 3301, 1647, 868, 789, 589, 271, 219, 193], "formation_energy_eV": {"r²SCAN": -0.92, "HSE06": -0.64, "DD-PBE0": -0.65, "HISS": -0.7, "HSE06, relaxed": -0.64}, "to_add_for_a_free_energy_eV": {"against": "0.01 bar of H₂O", "100 °C": 0.84}}}], "two_hydroxyls_over_the_whole_molecule_eV": {"r²SCAN": -0.22, "HSE06": -0.17, "DD-PBE0": -0.17, "HISS": -0.15, "HSE06, relaxed": -0.19}, "note_on_the_runs": "A run of rough relaxations has up to four, with the time of all and the steps of the longest.", "run_times": ["rough r²SCAN relaxations of a search, in our DFT code, 26 runs (171 atoms): 195 to 2,867 s each on 8 vCPUs (AMD EPYC, Intel Xeon).", "relaxations with a learned potential, and not DFT (171 atoms): 7 s on one shared H100.", "rough r²SCAN relaxations of a search, in our DFT code, 21 runs (168 to 171 atoms): 51 to 1,609 s each on 4 vCPUs (AMD EPYC, Intel Xeon).", "r²SCAN relaxation and single point, in our DFT code, 3 runs (168 to 171 atoms): 184 to 214 s each on 8 vCPUs (AMD EPYC).", "single points in HSE06, DD-PBE0, HISS, with the search for lower states, in our DFT code, 2 runs (171 atoms): 44 to 52 s each on one H100.", "HSE06 relaxation and single point, in our DFT code, 2 runs (171 atoms): 26 to 32 s each on one H100.", "r²SCAN force constants by finite differences, in our DFT code, 3 runs (168 to 171 atoms): 528 to 697 s each on 8 vCPUs (AMD EPYC, Intel Xeon).", "the molecule H₂O in each method, with its modes, in our DFT code (3 atoms): 145 s on 8 vCPUs (AMD EPYC).", "single points in HSE06, DD-PBE0, HISS, with the search for lower states, in our DFT code (168 atoms): 60 s on one H200.", "HSE06 relaxation and single point, in our DFT code (168 atoms): 20 s on one H200.", "single points in r²SCAN, HSE06, DD-PBE0, HISS, with the search for lower states, in our DFT code (168 atoms): 117 s on one H200.", "single points in HSE06, with the search for lower states, in our DFT code (168 atoms): 53 s on one H200."]}